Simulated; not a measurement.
{"formula": "Nb2Pd3Se8", "space_group": "Pbam", "property": "point defect", "of": {"defect": "Pd on Nb's site"}, "method": {"name": "r²SCAN supercell at one k-point, searched from several starting structures in PBEsol, corrected for its size, and set against HSE06's band edges", "program": "VASP 6.6.1, with our DFT code for the band edges and the permittivity, and pydefect 0.10.1 for the correction"}, "notes": ["Charges from +3 to −3 were calculated, in a supercell of 78 atoms whose images lie 10.8 Å apart. There, at one mean-value k-point, away from Γ, VASP relaxed 24 defect structures with PBEsol, and then, with r²SCAN, the best at each charge that the defect held. A relaxation stops, often at its first step in the second functional, once it is predicted to gain under 4 meV more in the first or 8 meV in the second, and that gain is counted. One that runs out of steps may have up to 50 meV left. The size correction (after Kumagai and Oba) uses a static permittivity of 12.9 to 19.2 by axis."], "caution": "Some of these results are doubtful; see the notes after them.", "structure": {"cell": {"a": 11.029, "b": 15.384, "c": 3.592}, "sites": [["Pd", "2a", 0, 0, 0], ["Pd", "4g", 0.1398, 0.2776, 0], ["Nb", "4h", 0.2, 0.8776, 0.5], ["Se", "4g", 0.0316, 0.8427, 0], ["Se", "4g", 0.2227, 0.0011, 0], ["Se", "4h", 0.0672, 0.3756, 0.5], ["Se", "4h", 0.2341, 0.7131, 0.5]], "relaxed_in": "r²SCAN", "starting_structure": "a calculated one from the Materials Project"}, "values": {"host_band_gap_eV": 1.01, "stable_charges": [1, 0, -1], "transition_levels": [{"charges": "+1/0", "above_valence_band_eV": 0.18, "below_conduction_band_eV": 0.83}, {"charges": "0/-1", "above_valence_band_eV": 0.73, "below_conduction_band_eV": 0.28}], "formation_energy_with_fermi_level_at_valence_band_top_eV": {"+1": 1.53, "0": 1.71, "-1": 2.44, "-2": 3.67, "-3": 5.01}, "formation_energy_with_fermi_level_in_mid_gap_eV": 1.71, "growth_for_these_energies": {"favours_the_defect": "most", "chemical_potentials_from_elements_at_0_K_eV": {"Pd": -0.58, "Nb": -3.06}, "in_equilibrium_with": ["solid PdSe from the Materials Project", "solid PdSe₂ from the Materials Project"]}, "opposite_growth": {"chemical_potentials_from_elements_at_0_K_eV": {"Pd": -0.14, "Nb": -1.53}, "in_equilibrium_with": ["solid NbPd₈ from OQMD", "solid NbSe₂ from the Materials Project"], "adds_to_formation_energy_eV": 1.1}, "unpaired_electrons": {"+1": 2, "0": 1, "-1": null}, "capture_of_a_carrier": {"charge_before": -1, "captures": "hole", "zero_phonon_line_eV": 0.73, "relaxation_energy_eV": 0.09, "mean_phonon_energy_meV": 12, "huang_rhys_factor": 7.8, "classical_barrier_to_nonradiative_capture_eV": 1.11, "emission_peak_if_radiative_eV": 0.64, "emission_width_at_300_K_eV": 0.16}}, "ground_state": {"method": "r²SCAN", "program": "our DFT code", "energy_above_hull_meV_per_atom": 0, "magnetic_order": "none"}, "notes_on_the_results": {"notes": ["Aligned by the mean electrostatic potential, HSE06's valence-band top lies 0.25 eV below r²SCAN's, and its conduction-band bottom 0.05 eV above r²SCAN's, whose gap is 0.70 eV with the supercell's settings. Unless it is said below, a deep level stays put while those edges move, so its depth changes by that edge's shift.", "At a charge of +1 the hole has a wide orbital made of the band's own states, so that hole's energy is counted from the valence-band top, and moves with it from r²SCAN to HSE06.", "At a charge of −1, it has 6 Se at 2.55 to 2.69 Å and 2 Pd at 3.09 Å, where Nb had 6 Se at 2.56 to 2.64 Å and 2 Pd at 2.95 Å. At a charge of 0, with one unpaired electron and 42% of the atoms' spin on two Pd and one Se, it has 6 Se at 2.54 to 2.66 Å and 2 Pd at 2.93 to 3.15 Å, where Nb had 6 Se at 2.56 to 2.64 Å and 2 Pd at 2.95 Å. At a charge of +1, with two unpaired electrons and 52% of the atoms' spin on three Pd and two Se, it has 6 Se at 2.57 to 2.64 Å and 2 Pd at 2.98 Å, where Nb had 6 Se at 2.56 to 2.64 Å and 2 Pd at 2.95 Å.", "At a charge of −3 it or the atoms near it can rearrange, but the best such structure that was found misses being stable by 0.56 eV where it comes nearest: it has 5 Se at 2.47 to 2.82 Å and 1 Pd at 2.74 Å, where Nb had 6 Se at 2.56 to 2.64 Å and 2 Pd at 2.95 Å (of which 1 Pd is now 3.16 Å away and 1 Se is now 3.27 Å away), and lies 0.6 Å off the site.", "At a charge of −1 the defect can capture a hole from the valence-band top, which frees 0.73 eV. The atoms then move, by 3.3 amu^½ Å in mass-weighted distance, and give 0.09 eV to phonons, so the emission peaks at 0.64 eV. By the forces that set off that motion, the phonons' mean energy is 12 meV, and so the Huang–Rhys factor is 7.8. That makes the band 0.08 eV wide at half its height in the cold, and 0.16 eV at 300 K. The two states' parabolas cross 1.1 eV up, which is the classical barrier to capture without light. Any error in HSE06's gap passes into these energies. Stiff modes rule the phonons' mean energy, so the Huang–Rhys factor is a lower bound. This isn't the light of a transition within Pd's own d or f shells, which wasn't calculated. In our tests in GaN, this method's emission peaks were 0.15 to 0.9 eV too low.", "Where Pd has a partly filled d or f shell, its levels are less sure, since r²SCAN misplaces such a shell. The spin isn't settled, since with two unpaired electrons the charge of −1 lies only about 0.10 eV higher than with none. This method has missed carriers that trap themselves on low-spin Co in its oxides, so it may miss one on Pd here, and a level near a band edge may in truth be deeper.", "With the Fermi level at the valence-band top, the formation energy is 1.97 eV at a charge of +3 and 1.78 eV at +2. By these runs those charges are never stable, and in a larger cell the defect may not keep them.", "At a charge of −2, where it isn't stable, the last carriers may be the band's own, which only so small a cell holds near the defect. Each charge's spin was chosen at a k-point that splits degenerate levels, and in PBEsol unless another came close there, so a higher one may be the true one. Only the nearest neighbours are listed, so longer bonds may be left out.", "The remaining notes are on the crystal's structure and ground state.", "At its size, the gap in r²SCAN is typically 20 to 40% too narrow, by our tests, and can be under half the real one."], "on_the_method": {"known_error": "This sort of defect wasn't checked systematically, but donors' levels deeper than 0.1 eV were 0.4 eV from measured ones on average, and anion vacancies' 0.6 eV; formation energies were 0.5 eV off for Schottky and Frenkel pairs, nearly all in halides, and a like calculation of neutral oxygen vacancies was 0.8 eV off."}}, "run_times": {"this_property": ["Our DFT code, r²SCAN single point (26 atoms, 20 k-points): 37 s on 4 vCPUs (Intel Xeon).", "Our DFT code, HSE06 single point with band energies (26 atoms, 24 k-points, bands at 4 k-points): 7.4 min on 32 vCPUs (Intel Xeon).", "Our DFT code, HSE06 single point (26 atoms, 24 k-points): 7.0 min on 32 vCPUs (Intel Xeon).", "Our DFT code, r²SCAN single point with band energies (26 atoms, 32 k-points, bands at 4 k-points): 84 s on 4 vCPUs (Intel Xeon).", "Our DFT code, r²SCAN DFPT Γ-point phonons, permittivity and Born charges with their ground state (26 atoms, 72 k-points, further k-points of its own for the field's response): 11 min on 16 vCPUs (Intel Xeon).", "pydefect, finite-size charge corrections, 36 runs: 2 to 4 s each on 4 vCPUs, summing to 76 s.", "Its runs, timed or not, include those on the perfect crystal, and any on an element, but not those behind its hull of competing phases."]}}